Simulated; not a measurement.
{"formula": "Ba14SrMg", "space_group": "Amm2", "property": "orbital make-up of the electronic states", "method": {"name": "r²SCAN, with Löwdin's projections of the states", "program": "our DFT code", "known_error": "In our tests on 61 crystals, our DFT code and VASP agreed within 0.05 eV on a centre and 1 point on a share nine times in ten, but another choice of orbitals often changes a share by 10 to 60% of itself, and typically moves a centre by 0.1 eV, or by 0.3 for an early metal's d and 0.7 for a metal's p."}, "notes": ["Our DFT code projects the states on free atoms' orbitals, made orthogonal by Löwdin's method, and our own script averages over energy, so counts and shares are approximate."], "caution": "Some of these results are doubtful; see the notes after them.", "values": {"filled_shells": null, "shares_at_the_fermi_level_percent": null}, "structure": {"cell": {"a": 14.127, "b": 9.656, "c": 14.632}, "sites": [["Ba", "2a", 0, 0, 0], ["Ba", "2a", 0, 0, 0.4991], ["Ba", "4c", 0.2453, 0, 0.2317], ["Ba", "4c", 0.2562, 0, 0.7396], ["Ba", "4d", 0, 0.2449, 0.7493], ["Ba", "4e", 0.5, 0.2453, 0.282], ["Ba", "8f", 0.2672, 0.2376, 0.4899], ["Sr", "2b", 0.5, 0, 0.0352], ["Mg", "2b", 0.5, 0, 0.548]], "relaxed_in": "r²SCAN", "starting_structure": "a calculated one from the Alexandria database"}, "ground_state": {"method": "r²SCAN", "program": "our DFT code", "energy_above_hull_meV_per_atom": 11, "magnetic_order": "ferromagnetic", "kind_of_order_is_decided_in_this_method": false}, "notes_on_the_results": {"notes": ["A run for this analysis departs from the ground state's: a moment differs by 1.32 μB. So one of the two isn't converged, or they are in different states. For that reason its figures, which follow, don't count as the crystal's values. Filled states per atom, of the shells that this analysis covers, with their centre, and in brackets their mean energies around the 10% and the 90% mark: Ba 5p, 6.0 electrons at −14.69 eV (−14.89 to −14.53). Energies are from the Fermi level, and states are counted down to −17 eV. A shell may have gaps between its marks, and a little weight in a distant band can pull either one far out.", "A run for this analysis departs from the ground state's: a moment differs by 1.32 μB. So one of the two isn't converged, or they are in different states. For that reason its figures, which follow, don't count as the crystal's values. States at the Fermi level, per eV and per atom of each element: Ba 5d 0.763 and Sr 4d 0.532. So the states there are 79% Ba 5d, 4% Sr 4d and 17% in other orbitals. The d shells of Ba and Sr are wide enough to take in part of their neighbours' states, so their shares can be too high. All the states, of both spins, per eV and atom: 0.844 at the Fermi level. Below it they average 1.124 over 0.3 eV and 1.064 over 1.5 eV, and above it 1.024 and 1.912. Within 1.5 eV of the Fermi level, and averaged over about 0.1 eV, that density is highest (2.70) at +1.15 eV. It is lowest (0.43) at the lower end of that range.", "The remaining notes are on the crystal's structure and ground state.", "The crystal's relaxation moved far from the starting structure.", "The magnetic order is undecided, since no order with opposed spins was tried. DFT often gives a metal weak moments that the real one lacks, so this one's may not be real."]}, "run_times": {"this_property": ["Our DFT code, r²SCAN single point with density of states, 8 runs (16 atoms, 320-point k-mesh for the density of states, spin-polarised): from 8.6 min (75 k-points) to 38 min (196 k-points) on 16 vCPUs (AMD EPYC), summing to 3.3 h.", "Of these, the runs added for the analysis of the shells (methods run: r²SCAN) used 24 vCPU-hours.", "Of these, the runs added for the analysis of the Fermi level (methods run: r²SCAN) used 30 vCPU-hours.", "A calculation may also rest on runs that weren't added for it."]}}